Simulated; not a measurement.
{"formula": "Gd3AuO6", "space_group": "P-1", "property": "Bader charges", "method": {"name": "r²SCAN, with Bader's analysis of the density", "program": "our DFT code", "known_error": "In our tests on over 100 crystals, our DFT code's and VASP's mean charges of an element differed by 0.01 e in the median, and by about 0.3 e at most, in perchlorates, where our DFT code's match a calculation with all the electrons."}, "notes": ["Sites are numbered by element in the order of the structure's list, and are given only where an element's atoms differ by 0.05 e or more.", "A Bader charge is not an oxidation state: in a salt it's usually smaller, and in an alloy it also counts how the atoms share the space.", "Our own script averages the atoms' charges, and gives any maximum of the density on a bond between two like atoms of a non-metal or metalloid to those atoms.", "The values leave out spin–orbit coupling.", "The remaining notes are on the crystal's structure and ground state.", "The gap in r²SCAN is typically 20 to 30% too narrow, by our tests.", "r²SCAN can choose the wrong magnetic order, or give one to a crystal that really has none."], "values": {"mean_charges_e": {"Gd": 2.15, "Au": 1.11, "O": -1.26}, "charges_of_unlike_sites_e": {"O1": -1.19, "O2": -1.2, "O3": -1.39}, "mean_basin_volumes_Å3": {"Gd": 14.4, "Au": 17.8, "O": 13.3}}, "structure": {"cell": {"a": 3.665, "b": 5.588, "c": 7.062, "alpha": 90.45, "beta": 102.84, "gamma": 91.15}, "sites": [["Gd", "1a", 0, 0, 0], ["Gd", "2i", 0.3898, 0.4708, 0.7346], ["Au", "1b", 0, 0, 0.5], ["O", "2i", 0.1277, 0.7955, 0.2918], ["O", "2i", 0.1587, 0.3059, 0.3876], ["O", "2i", 0.4811, 0.7438, 0.9759]], "relaxed_in": "r²SCAN", "starting_structure": "a measured one from the Crystallography Open Database"}, "ground_state": {"method": "r²SCAN", "program": "our DFT code", "energy_above_hull_meV_per_atom": 0, "magnetic_order": "antiferromagnetic"}, "run_times": {"this_property": ["Our DFT code, r²SCAN single point with Bader charges (20 atoms, 150 k-points, spin-polarised): 61 s on 16 vCPUs (AMD EPYC)."]}}